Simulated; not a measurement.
{"formula": "Ag2Au6Sn", "space_group": "C2/m", "property": "orbital make-up of the electronic states", "method": {"name": "r²SCAN, with Löwdin's projections of the states", "program": "our DFT code", "known_error": "In our tests on 61 crystals, our DFT code and VASP agreed within 0.05 eV on a centre and 1 point on a share nine times in ten, but another choice of orbitals often changes a share by 10 to 60% of itself, and typically moves a centre by 0.1 eV, or by 0.3 for an early metal's d and 0.7 for a metal's p."}, "notes": ["Our DFT code projects the states on free atoms' orbitals, made orthogonal by Löwdin's method, and our own script averages over energy, so counts and shares are approximate.", "A shell's centre is the mean energy of the middle 80% of its filled states, over all its element's atoms, and its marks are the means around their 10% and 90% points. Its count includes its share of the bonds, so a formally empty shell has one too.", "Energies are from the Fermi level, and states are counted down to −12 eV, or −17 for Sn 5s and Sn 5p. A shell may have gaps between its marks, so its centre is a mean and needn't be a level. Weight in a distant band can pull a mark far out, and the centre too.", "Densities of states are of both spins, and are converged to about 5%, except beside narrow peaks and in dips. Those at the Fermi level are averaged over about 0.1 eV, so beside a steep edge they take in its tail.", "These states are calculated without spin–orbit coupling, which would split Au 5d and Sn 5p."], "caution": "Some of these results are doubtful; see the notes after them.", "values": {"filled_shells": {"Ag 4d": {"electrons_per_atom": 9.9, "centre_eV": -4.75, "lower_mark_eV": -6.3, "upper_mark_eV": -3.1}, "Au 5d": {"electrons_per_atom": 9.8, "centre_eV": -4.44, "lower_mark_eV": -6.3, "upper_mark_eV": -2.6}, "Sn 5s": {"electrons_per_atom": 1.7, "centre_eV": -7.41, "lower_mark_eV": -10.0, "upper_mark_eV": -1.2}, "Sn 5p": {"electrons_per_atom": 2.9, "centre_eV": -4.1, "lower_mark_eV": -7.1, "upper_mark_eV": -0.6}}, "states_at_the_fermi_level_per_eV_per_atom": 0.28, "mean_states_per_eV_per_atom_in_ranges_from_the_fermi_level": {"−1.5 to 0 eV": 0.3, "−0.3 to 0 eV": 0.29, "0 to 0.3 eV": 0.29, "0 to 1.5 eV": 0.27}, "shares_at_the_fermi_level_percent": {"Au 5d": 19, "Sn 5p": 18, "Sn 5s": 4, "Ag 4d": 4, "the rest": 54}, "states_at_the_fermi_level_per_eV_per_atom_of_its_element": {"Ag 4d": 0.052, "Au 5d": 0.082, "Sn 5s": 0.11, "Sn 5p": 0.47}}, "structure": {"cell": {"a": 9.124, "b": 4.26, "c": 8.729, "beta": 106.19}, "sites": [["Ag", "4i", 0.3242, 0, 0.7684], ["Au", "4i", 0.0055, 0, 0.3358], ["Au", "4i", 0.3359, 0, 0.445], ["Au", "4i", 0.3373, 0, 0.1127], ["Sn", "2a", 0, 0, 0]], "relaxed_in": "r²SCAN", "starting_structure": "a calculated one from the Alexandria database"}, "ground_state": {"method": "r²SCAN", "program": "our DFT code", "energy_above_hull_meV_per_atom": 44, "magnetic_order": "none"}, "notes_on_the_results": {"notes": ["Within 1.5 eV of the Fermi level the density of states, per eV and atom and averaged over about 0.1 eV, is highest (0.36) at the lower end of that range. Within 1.5 eV of the Fermi level it is lowest (0.22) at +1.15 eV.", "The rest of the states lies in shells that aren't named, such as most elements' outer s, or in no orbital, as between the atoms. At the Fermi level it is so large that the named shells are a poor description. Most metals' empty p shells aren't projected on, so their neighbours' counts and shares take in part of that weight."]}, "run_times": {"this_property": ["Our DFT code, r²SCAN single point with density of states (9 atoms, 405 k-points, 2,312-point k-mesh for the density of states): 42 s on 16 vCPUs (AMD EPYC)."]}}